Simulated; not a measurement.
{"material": "Ge/Zn₀.₄₃₇₅Cd₀.₅₆₂₅S on Ge(110)", "family": "junctions between semiconductors of different families", "design": {"substrate": "Ge", "face": "110", "first": "Ge", "second": "Zn0.4375Cd0.5625S"}, "junction": "Ge/Zn₀.₄₃₇₅Cd₀.₅₆₂₅S on Ge(110)", "substrate": "Ge", "face": "110", "method": "VASP. Each layer is strained to the substrate's lattice and relaxed in r²SCAN+rVV10. Its band edges are HSE06's, plus the shift that spin–orbit coupling gives the valence edge in r²SCAN. A superlattice of the two, relaxed in r²SCAN, lines them up. An alloy's conduction edge is the centre of its lowest unfolded valley. Its valence edge comes from the centre of its cell's three top levels, split again by the standard three-band formula, with its parents' calculated splitting under this strain and the cell's own strength of spin–orbit coupling.", "check_against_measurements": {"summary": "Against 14 measured junctions between families, the barrier for holes missed by 0.38 eV on average and by up to 0.75. Ten have germanium or its tin alloy as one side, six of them from one laboratory, and all ten steps came out too large in size. Only two join a III–V to a II–VI, and both came out about 0.2 eV too small. The other two, with silicon and copper chloride, came out 0.6 eV too small, and silicon-rich layers were left out of these rules after that was seen. Ten were measured on (001), where the offset depends on the interface's make-up, and all were calculated on (110). Barriers for electrons missed by 0.34 on average, their changes were no better than predicting none, and the gaps weren't scored.", "properties": {"barrier for holes": {"bar": "missed, with values 0.38 eV off on average against a bar of 0.34, though its error in a change is 0.17 where predicting no change has 0.49", "least_change_taken_as_resolved": "0.65 eV"}}, "failed": {"barrier for electrons": "an error in a change of 0.34 eV, against a bar of 0.17 and 0.33 for predicting no change"}}, "limits": "The atoms are at rest and the interfaces abrupt. Each layer is taken as coherent and uniform, whether or not it could be grown so. This method's gaps are mostly too small, by up to about 0.3 eV in cubic III–V compounds, 0.5 in cubic II–VI ones and 0.9 in ZnO, so it can close a narrow gap that is really open. Real interfaces between families mix and dope each other, which is left out. Against the centre of the top levels in cells of 256 atoms, in r²SCAN without spin–orbit coupling, an alloy's valence edge was mostly within 0.04 eV, but up to 0.12 too low in alloys of very unlike anions, whose highest, partly localised level lay up to 0.18 above it. The small cell also mixes the valleys, so the conduction edge can lie 0.3 eV above the cell's lowest level, and is then uncertain by about 0.1.", "definition": "A barrier is the step in energy that a carrier meets in passing from the first layer into the second, as the mean of the superlattice's two interfaces. For electrons it is the second layer's conduction edge less the first's, and for holes the first layer's valence edge less the second's.", "barriers_eV": {"HSE06": {"electrons": -0.266, "holes": 1.974}, "HSE06 with spin–orbit coupling": {"electrons": -0.266, "holes": 2.055}}, "alignment_as_calculated": "of type II, with electrons in the second layer and holes in the first, whose edges lie 0.45 eV apart (within the method's error of touching), though its smaller barrier is near enough to zero for the method's error to change the type", "first_layer": {"material": "Ge", "cell": "four atoms", "unstrained_a_by_Vegards_law_A": 5.65, "mean_strain_in_plane_percent": 0.0, "strain_along_growth_axis_percent": -0.0, "mean_tensile_stress_in_plane_GPa": -0.1, "mean_bond_lengths_A": {"Ge–Ge": 2.447}, "band_gap_eV": {"HSE06": 0.812, "HSE06 with spin–orbit coupling": 0.716}, "HSE06_valleys_above_conduction_edge_eV": {"L": [-0.0, -0.0, 0.0, 0.0], "Γ": [0.09], "Δ": [0.24, 0.24, 0.24], "X": [0.44, 0.44, 0.44]}, "r2SCAN_splitting_of_top_two_valence_bands_eV": 0.0, "structure_before_relaxing": {"cell_A": [[3.995, 0.0, 0.0], [0.0, 5.65, 0.0], [0.0, 0.0, 3.995]], "symbols": ["Ge", "Ge", "Ge", "Ge"], "positions_A": [[0.0, 0.0, 0.999], [0.0, 1.412, 2.996], [1.998, 2.825, 2.996], [1.998, 4.238, 0.999]]}, "structure_after_relaxing": {"cell_A": [[3.995, 0.0, 0.0], [0.0, 5.65, 0.0], [0.0, 0.0, 3.995]], "symbols": ["Ge", "Ge", "Ge", "Ge"], "positions_A": [[0.0, 0.0, 0.999], [0.0, 1.412, 2.996], [1.998, 2.825, 2.996], [1.998, 4.238, 0.999]]}}, "second_layer": {"material": "Zn0.4375Cd0.5625S", "cell": "one special quasirandom structure of 32 atoms", "unstrained_a_by_Vegards_law_A": 5.648, "mean_strain_in_plane_percent": 0.04, "strain_along_growth_axis_percent": -0.11, "mean_tensile_stress_in_plane_GPa": 0.3, "mean_bond_lengths_A": {"Cd–S": 2.528, "Zn–S": 2.349}, "band_gap_eV": {"HSE06": 2.519, "HSE06 with spin–orbit coupling": 2.505}, "HSE06_valleys_above_conduction_edge_eV": {"Γ": [0.0], "L": [1.67, 1.67, 1.69, 1.68], "X": [1.88, 1.88, 1.8], "Δ": [2.01, 2.01, 1.97]}, "splitting_of_top_two_valence_bands_from_its_parents_under_this_strain_eV": 0.002, "small_cells_own_highest_level_above_the_valence_edge_eV": 0.018, "structure_before_relaxing": {"cell_A": [[7.99, 0.0, 0.0], [0.0, 11.3, 0.0], [0.0, 0.0, 7.986]], "symbols": ["Zn", "S", "Zn", "S", "Cd", "S", "Cd", "S", "Zn", "S", "Zn", "S", "Cd", "S", "Zn", "S", "Zn", "S", "Cd", "S", "Cd", "S", "Cd", "S", "Cd", "S", "Zn", "S", "Cd", "S", "Cd", "S"], "positions_A": [[0.0, 0.0, 0.998], [0.0, 1.412, 2.995], [1.998, 2.825, 2.995], [1.998, 4.238, 0.998], [0.0, 0.0, 4.991], [0.0, 1.412, 6.988], [1.998, 2.825, 6.988], [1.998, 4.238, 4.991], [0.0, 5.65, 0.998], [0.0, 7.062, 2.995], [1.998, 8.475, 2.995], [1.998, 9.888, 0.998], [0.0, 5.65, 4.991], [0.0, 7.062, 6.988], [1.998, 8.475, 6.988], [1.998, 9.888, 4.991], [3.995, 0.0, 0.998], [3.995, 1.412, 2.995], [5.993, 2.825, 2.995], [5.993, 4.238, 0.998], [3.995, 0.0, 4.991], [3.995, 1.412, 6.988], [5.993, 2.825, 6.988], [5.993, 4.238, 4.991], [3.995, 5.65, 0.998], [3.995, 7.062, 2.995], [5.993, 8.475, 2.995], [5.993, 9.888, 0.998], [3.995, 5.65, 4.991], [3.995, 7.062, 6.988], [5.993, 8.475, 6.988], [5.993, 9.888, 4.991]]}, "structure_after_relaxing": {"cell_A": [[7.99, 0.0, 0.0], [0.0, 11.3, 0.0], [0.0, 0.0, 7.979]], "symbols": ["Zn", "S", "Zn", "S", "Cd", "S", "Cd", "S", "Zn", "S", "Zn", "S", "Cd", "S", "Zn", "S", "Zn", "S", "Cd", "S", "Cd", "S", "Cd", "S", "Cd", "S", "Zn", "S", "Cd", "S", "Cd", "S"], "positions_A": [[0.04, -0.078, 1.043], [0.119, 1.373, 2.871], [1.972, 2.785, 2.931], [1.877, 4.269, 1.126], [0.042, -0.054, 4.945], [0.002, 1.237, 7.102], [1.983, 2.799, 7.042], [1.995, 4.098, 4.863], [0.044, 5.733, 1.044], [0.003, 7.209, 2.866], [1.977, 8.515, 2.932], [1.997, 9.882, 1.0], [0.047, 5.73, 4.939], [0.132, 7.069, 7.103], [1.977, 8.502, 7.045], [1.977, 9.65, 4.99], [3.956, -0.065, 1.04], [3.867, 1.404, 2.864], [6.004, 2.778, 2.929], [6.116, 4.408, 1.0], [3.942, -0.064, 4.94], [3.995, 1.264, 7.1], [6.01, 2.788, 7.047], [5.992, 4.24, 4.986], [3.953, 5.701, 1.035], [3.998, 7.311, 2.964], [6.018, 8.522, 2.933], [5.994, 10.013, 1.131], [3.946, 5.718, 4.925], [3.88, 7.174, 6.984], [6.028, 8.508, 7.063], [6.0, 9.78, 4.878]]}}, "superlattice_before_relaxing": {"cell_A": [[7.99, 0.0, 0.0], [0.0, 11.3, 0.0], [0.0, 0.0, 31.938]], "symbols": ["Ge", "Ge", "Ge", "Ge", "Ge", "Ge", "Ge", "Ge", "Ge", "Ge", "Ge", "Ge", "Ge", "Ge", "Ge", "Ge", "Ge", "Ge", "Ge", "Ge", "Ge", "Ge", "Ge", "Ge", "Ge", "Ge", "Ge", "Ge", "Ge", "Ge", "Ge", "Ge", "Ge", "Ge", "Ge", "Ge", "Ge", "Ge", "Ge", "Ge", "Ge", "Ge", "Ge", "Ge", "Ge", "Ge", "Ge", "Ge", "Ge", "Ge", "Ge", "Ge", "Ge", "Ge", "Ge", "Ge", "Ge", "Ge", "Ge", "Ge", "Ge", "Ge", "Ge", "Ge", "Zn", "S", "Zn", "S", "Cd", "S", "Cd", "S", "Zn", "S", "Zn", "S", "Cd", "S", "Zn", "S", "Zn", "S", "Cd", "S", "Cd", "S", "Cd", "S", "Cd", "S", "Zn", "S", "Cd", "S", "Cd", "S", "Zn", "S", "Zn", "S", "Cd", "S", "Cd", "S", "Zn", "S", "Zn", "S", "Cd", "S", "Zn", "S", "Zn", "S", "Cd", "S", "Cd", "S", "Cd", "S", "Cd", "S", "Zn", "S", "Cd", "S", "Cd", "S"], "positions_A": [[7.99, 0.0, 0.999], [7.99, 1.412, 2.996], [1.998, 2.825, 2.996], [1.998, 4.238, 0.999], [7.99, 0.0, 4.994], [7.99, 1.412, 6.992], [1.998, 2.825, 6.992], [1.998, 4.238, 4.994], [7.99, 0.0, 8.989], [7.99, 1.412, 10.987], [1.998, 2.825, 10.987], [1.998, 4.238, 8.989], [7.99, 0.0, 12.984], [7.99, 1.412, 14.982], [1.998, 2.825, 14.982], [1.998, 4.238, 12.984], [7.99, 5.65, 0.999], [7.99, 7.062, 2.996], [1.998, 8.475, 2.996], [1.998, 9.888, 0.999], [7.99, 5.65, 4.994], [7.99, 7.062, 6.992], [1.998, 8.475, 6.992], [1.998, 9.888, 4.994], [7.99, 5.65, 8.989], [7.99, 7.062, 10.987], [1.998, 8.475, 10.987], [1.998, 9.888, 8.989], [7.99, 5.65, 12.984], [7.99, 7.062, 14.982], [1.998, 8.475, 14.982], [1.998, 9.888, 12.984], [3.995, 0.0, 0.999], [3.995, 1.412, 2.996], [5.993, 2.825, 2.996], [5.993, 4.238, 0.999], [3.995, 0.0, 4.994], [3.995, 1.412, 6.992], [5.993, 2.825, 6.992], [5.993, 4.238, 4.994], [3.995, 0.0, 8.989], [3.995, 1.412, 10.987], [5.993, 2.825, 10.987], [5.993, 4.238, 8.989], [3.995, 0.0, 12.984], [3.995, 1.412, 14.982], [5.993, 2.825, 14.982], [5.993, 4.238, 12.984], [3.995, 5.65, 0.999], [3.995, 7.062, 2.996], [5.993, 8.475, 2.996], [5.993, 9.888, 0.999], [3.995, 5.65, 4.994], [3.995, 7.062, 6.992], [5.993, 8.475, 6.992], [5.993, 9.888, 4.994], [3.995, 5.65, 8.989], [3.995, 7.062, 10.987], [5.993, 8.475, 10.987], [5.993, 9.888, 8.989], [3.995, 5.65, 12.984], [3.995, 7.062, 14.982], [5.993, 8.475, 14.982], [5.993, 9.888, 12.984], [0.04, 11.222, 17.023], [0.119, 1.373, 18.852], [1.972, 2.785, 18.912], [1.877, 4.269, 17.107], [0.042, 11.246, 20.925], [0.002, 1.237, 23.083], [1.983, 2.799, 23.023], [1.995, 4.098, 20.844], [0.044, 5.733, 17.024], [0.003, 7.209, 18.846], [1.977, 8.515, 18.913], [1.997, 9.882, 16.981], [0.047, 5.73, 20.92], [0.132, 7.069, 23.084], [1.977, 8.502, 23.026], [1.977, 9.65, 20.971], [3.956, 11.235, 17.021], [3.867, 1.404, 18.844], [6.004, 2.778, 18.909], [6.116, 4.408, 16.981], [3.942, 11.236, 20.92], [3.995, 1.264, 23.081], [6.01, 2.788, 23.027], [5.992, 4.24, 20.967], [3.953, 5.701, 17.015], [3.998, 7.311, 18.945], [6.018, 8.522, 18.914], [5.994, 10.013, 17.111], [3.946, 5.718, 20.906], [3.88, 7.174, 22.964], [6.028, 8.508, 23.043], [6.0, 9.78, 20.858], [0.04, 11.222, 25.002], [0.119, 1.373, 26.831], [1.972, 2.785, 26.891], [1.877, 4.269, 25.086], [0.042, 11.246, 28.904], [0.002, 1.237, 31.062], [1.983, 2.799, 31.001], [1.995, 4.098, 28.822], [0.044, 5.733, 25.003], [0.003, 7.209, 26.825], [1.977, 8.515, 26.892], [1.997, 9.882, 24.959], [0.047, 5.73, 28.899], [0.132, 7.069, 31.063], [1.977, 8.502, 31.005], [1.977, 9.65, 28.95], [3.956, 11.235, 25.0], [3.867, 1.404, 26.823], [6.004, 2.778, 26.888], [6.116, 4.408, 24.96], [3.942, 11.236, 28.899], [3.995, 1.264, 31.06], [6.01, 2.788, 31.006], [5.992, 4.24, 28.946], [3.953, 5.701, 24.994], [3.998, 7.311, 26.923], [6.018, 8.522, 26.893], [5.994, 10.013, 25.09], [3.946, 5.718, 28.884], [3.88, 7.174, 30.943], [6.028, 8.508, 31.022], [6.0, 9.78, 28.837]]}, "superlattice_after_relaxing": {"cell_A": [[7.99, 0.0, 0.0], [0.0, 11.3, 0.0], [0.0, 0.0, 31.938]], "symbols": ["Ge", "Ge", "Ge", "Ge", "Ge", "Ge", "Ge", "Ge", "Ge", "Ge", "Ge", "Ge", "Ge", "Ge", "Ge", "Ge", "Ge", "Ge", "Ge", "Ge", "Ge", "Ge", "Ge", "Ge", "Ge", "Ge", "Ge", "Ge", "Ge", "Ge", "Ge", "Ge", "Ge", "Ge", "Ge", "Ge", "Ge", "Ge", "Ge", "Ge", "Ge", "Ge", "Ge", "Ge", "Ge", "Ge", "Ge", "Ge", "Ge", "Ge", "Ge", "Ge", "Ge", "Ge", "Ge", "Ge", "Ge", "Ge", "Ge", "Ge", "Ge", "Ge", "Ge", "Ge", "Zn", "S", "Zn", "S", "Cd", "S", "Cd", "S", "Zn", "S", "Zn", "S", "Cd", "S", "Zn", "S", "Zn", "S", "Cd", "S", "Cd", "S", "Cd", "S", "Cd", "S", "Zn", "S", "Cd", "S", "Cd", "S", "Zn", "S", "Zn", "S", "Cd", "S", "Cd", "S", "Zn", "S", "Zn", "S", "Cd", "S", "Zn", "S", "Zn", "S", "Cd", "S", "Cd", "S", "Cd", "S", "Cd", "S", "Zn", "S", "Cd", "S", "Cd", "S"], "positions_A": [[8.016, 0.082, 1.109], [7.999, 1.662, 2.999], [2.0, 3.071, 3.08], [2.001, 4.39, 1.047], [7.993, 0.241, 5.005], [7.999, 1.645, 7.01], [2.006, 3.054, 7.062], [2.004, 4.468, 5.073], [8.002, 0.227, 9.004], [8.001, 1.655, 10.984], [2.012, 3.058, 11.056], [2.01, 4.471, 9.053], [7.996, 0.248, 12.967], [7.992, 1.452, 15.072], [1.983, 2.883, 14.976], [2.005, 4.466, 13.073], [8.009, 5.79, 1.125], [7.998, 7.327, 3.036], [2.0, 8.734, 3.051], [1.995, 9.944, 0.934], [7.993, 5.873, 5.015], [7.999, 7.296, 7.011], [2.005, 8.711, 7.034], [2.003, 10.136, 5.044], [8.003, 5.883, 9.009], [8.002, 7.283, 11.009], [2.012, 8.693, 11.045], [2.008, 10.112, 9.043], [7.999, 5.887, 13.01], [8.007, 7.158, 15.089], [1.981, 8.607, 14.942], [2.0, 10.147, 13.028], [3.968, 0.078, 1.1], [3.991, 1.66, 2.995], [5.996, 3.074, 3.046], [5.989, 4.432, 1.028], [4.005, 0.24, 5.006], [4.004, 1.645, 7.016], [6.002, 3.054, 7.053], [5.999, 4.455, 5.056], [4.004, 0.226, 9.012], [4.006, 1.64, 11.007], [5.999, 3.059, 11.031], [6.002, 4.476, 9.037], [4.008, 0.25, 13.015], [4.006, 1.494, 15.114], [6.019, 2.895, 14.937], [6.004, 4.465, 13.039], [3.976, 5.796, 1.141], [3.994, 7.332, 3.043], [5.997, 8.727, 3.086], [5.994, 10.037, 1.047], [4.005, 5.873, 5.013], [4.004, 7.3, 6.999], [6.002, 8.71, 7.057], [6.0, 10.128, 5.072], [4.004, 5.883, 8.986], [4.005, 7.275, 10.981], [5.999, 8.69, 11.051], [6.003, 10.115, 9.056], [4.005, 5.886, 12.98], [3.998, 7.252, 14.984], [6.026, 8.603, 14.959], [6.009, 10.135, 13.035], [0.021, 11.183, 16.907], [0.11, 1.151, 18.879], [1.968, 2.546, 18.857], [1.881, 4.05, 17.026], [0.035, 11.007, 20.932], [-0.007, 1.017, 23.068], [1.972, 2.579, 22.939], [1.982, 3.892, 20.768], [0.03, 5.591, 16.915], [-0.003, 6.974, 18.833], [1.975, 8.273, 18.891], [1.996, 9.779, 17.005], [0.033, 5.516, 20.909], [0.117, 6.847, 23.062], [1.972, 8.263, 23.006], [1.965, 9.407, 20.95], [3.972, 11.189, 16.921], [3.86, 1.176, 18.886], [5.992, 2.533, 18.873], [6.108, 4.153, 16.907], [3.93, 10.984, 20.93], [3.984, 1.047, 23.057], [6.0, 2.568, 22.959], [5.982, 4.028, 20.904], [3.955, 5.577, 16.883], [3.991, 7.074, 18.936], [6.008, 8.277, 18.828], [5.994, 9.812, 16.993], [3.934, 5.502, 20.903], [3.872, 6.94, 22.968], [6.014, 8.283, 22.966], [5.993, 9.549, 20.77], [0.032, 10.989, 24.977], [0.12, 1.12, 26.822], [1.965, 2.548, 26.813], [1.867, 4.032, 25.011], [0.042, 10.996, 28.915], [0.002, 1.179, 30.988], [2.006, 2.799, 30.999], [1.992, 3.893, 28.703], [0.032, 5.495, 24.964], [-0.004, 6.976, 26.781], [1.973, 8.274, 26.835], [1.993, 9.653, 24.921], [0.036, 5.487, 28.848], [0.108, 6.913, 31.006], [1.988, 8.378, 31.024], [1.977, 9.392, 28.893], [3.95, 11.007, 24.962], [3.859, 1.162, 26.793], [6.003, 2.523, 26.817], [6.107, 4.17, 24.903], [3.934, 10.98, 28.863], [3.99, 1.154, 30.963], [5.98, 2.776, 31.043], [5.985, 4.021, 28.839], [3.947, 5.461, 25.002], [3.994, 7.073, 26.932], [6.012, 8.287, 26.821], [5.984, 9.779, 25.021], [3.945, 5.484, 28.906], [3.879, 6.926, 31.037], [5.994, 8.42, 31.025], [5.995, 9.544, 28.754]]}, "run_times": ["r²SCAN+rVV10 relaxation of a strained layer in VASP, 2 runs (4 to 32 atoms): 65 to 2,547 s each on 16 vCPUs (AMD EPYC, Intel Xeon).", "r²SCAN and HSE06 levels of a strained layer in VASP, 2 runs (4 to 32 atoms): 246 to 1,306 s each on 16 vCPUs (AMD EPYC, Intel Xeon).", "r²SCAN levels of a strained layer, without and with spin–orbit coupling, in VASP, 2 runs (4 to 32 atoms): 62 to 821 s each on 16 vCPUs (AMD EPYC, Intel Xeon).", "r²SCAN relaxation of the superlattice in VASP, 3 runs (128 atoms): 2,726 to 7,405 s each on 60 vCPUs (AMD EPYC)."]}